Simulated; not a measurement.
{"formula": "SrCa2IrO5", "space_group": "Immm", "property": "effective masses", "method": {"name": "r²SCAN without spin–orbit coupling or phonons, as the bare bands' conductivity masses, averaged over each edge's carriers at 300 K", "program": "The DFT code and BoltzTraP2 26.3.1", "known_error": "We have no test on magnets, whose masses depend strongly on the functional."}, "notes": ["A carrier's mass is the harmonic mean over directions.", "The distance to the next band is the least at one k-point, among the states within 0.1 eV of the edge.", "Spin–orbit coupling on its heavy atoms can change the masses markedly.", "The moments are held in their order, which a real crystal may have lost at 300 K. Another order, even of nearly the same energy, can halve or double a heavy mass.", "Values are capped at 50 mₑ. A heavier mass is only rough, and the interpolation's noise can make it far too light.", "The magnetic cell is 4 times as large as the crystal's primitive cell. That folds the bands, so the next band can be the same one, brought from another wavevector.", "The remaining notes are on the crystal's structure and ground state.", "The ground state leaves out spin–orbit coupling, which may narrow its gap.", "r²SCAN can choose the wrong magnetic order, or give one to a crystal that really has none."], "caution": "Some of these results are doubtful; see the notes after them.", "structure": {"cell": {"a": 3.746, "b": 5.716, "c": 11.318}, "sites": [["Sr", "2a", 0, 0, 0], ["Ca", "4j", 0.5, 0, 0.2855], ["Ir", "2c", 0.5, 0.5, 0], ["O", "2d", 0.5, 0, 0.5], ["O", "8l", 0, 0.2425, 0.3669]], "relaxed_in": "r²SCAN", "starting_structure": "a calculated one from the Alexandria database"}, "values": {"electron_mass_mₑ": 0.96, "electron_masses_by_direction_mₑ": {"along a": 0.32, "along b": "over 50", "along c": "over 50"}, "electron_density_of_states_mass_mₑ": 6.8, "effective_density_of_conduction_states_at_300_K_per_cm3": 4.4e+20, "distance_to_the_next_conduction_band_of_its_spin_eV": 0.05, "hole_mass_mₑ": 0.51, "hole_masses_by_direction_mₑ": {"along a": 0.18, "along b": 4.1, "along c": "over 50"}, "hole_density_of_states_mass_mₑ": 2.5, "effective_density_of_valence_states_at_300_K_per_cm3": 1e+20, "distance_to_the_next_valence_band_of_its_spin_eV": 0.08}, "ground_state": {"method": "r²SCAN", "program": "dft", "energy_above_hull_meV_per_atom": 52, "magnetic_order": "antiferromagnetic"}, "notes_on_the_results": {"notes": ["Electrons: 0.32 mₑ along a, 70 along b and 94 along c, with a harmonic mean of 0.96. Their density-of-states mass, with all bands and valleys, is 6.79 mₑ. At the edge's own wavevector, the next band of its spin lies 0.08 eV higher. Among the states within 0.1 eV of the edge, that vertical distance falls to about 0.05 eV.", "Holes: 0.18 mₑ along a, 4.13 along b and 52 along c, with a harmonic mean of 0.51. Their density-of-states mass, with all bands and valleys, is 2.54 mₑ. At the edge's own wavevector, the next band of its spin lies 0.17 eV lower. Among the states within 0.1 eV of the edge, that vertical distance falls to about 0.08 eV.", "HSE06 puts a band edge in another valley, so the masses may differ from these.", "The gap of these bands, 0.21 eV, is well under HSE06's, 0.95, but HSE06 can overstate the gaps of such compounds, so either may be the nearer.", "The real crystal may be a metal, without these band edges.", "The remaining notes are on the crystal's structure and ground state.", "In r²SCAN, a gap as narrow as this crystal's is often half the real one, or less."]}, "run_times": {"this_property": ["r²SCAN single point with band energies, 7 runs (36 atoms, 108 k-points, spin-polarised): from 32 s (bands at 1 k-point) to 3.5 min (bands at 320 k-points) on 16 vCPUs (AMD EPYC), summing to 15 min.", "BoltzTraP2, band interpolation and Boltzmann transport (36 atoms, 16 bands, 772 irreducible k-points): 25 s on 4 vCPUs (Intel Xeon).", "Together these used 4.1 vCPU-hours."]}}